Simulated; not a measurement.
{"formula": "K2UI2Br4", "space_group": "C2/m", "property": "magnetic ground state among collinear orders", "method": {"name": "r²SCAN+U (U = 1 eV on uranium)", "program": "dft", "known_error": "On oxides and halides of Ce and uranium we have tested it on only two measured magnets, which are too few to give its error."}, "notes": ["The moments are spins alone, and a site's is that within a sphere whose radius is about 0.4 of its atom's shortest bond.", "The values with spin–orbit coupling rest on a further run, with no atom moved and the spins started along c. All the others leave it out. A small change in an actinide's spin doesn't show that the coupling matters little.", "The moments on uranium are the spins alone, without the orbital moment, which opposes the spin and is usually as large or larger. The real moments on uranium, and their order, may be quite different, or they may vanish.", "In our tests on UO₂, CeO₂ and CeF₃, the gap in r²SCAN+U was about 1 to 3 eV too narrow (against the measured gaps in Chen and Kaltsoyannis, J. Phys. Chem. C 126, 11426, 2022; Lukens et al., Chemical Science, 2023; and Itoh et al., Journal of Luminescence, 2009)."], "caution": "Some of these results are doubtful; see the notes after them.", "structure": {"cell": {"a": 13.919, "b": 7.798, "c": 8.028, "beta": 123.79}, "sites": [["K", "4i", 0.2484, 0, 0.792], ["U", "2a", 0, 0, 0], ["I", "4i", 0.2513, 0, 0.3528], ["Br", "8j", 0.0545, 0.2496, 0.8176]], "relaxed_in": "r²SCAN+U (U = 1 eV on uranium)", "starting_structure": "a calculated one from the Alexandria database"}, "values": {"magnetic_order": "antiferromagnetic", "kind_of_order_is_decided_in_this_method": true, "net_moment_μB_per_formula_unit": 0.0, "site_moments_μB": {"U": [1.97, -1.97]}, "with_spin_orbit": {"sizes_of_spin_moments_μB": {"U": 1.86}}, "without_it_on_the_same_k_points": {"sizes_of_spin_moments_μB": {"U": 1.97}}, "list_of_orders": [{"order": "the ground state's order (spins opposed in all of the U–U pairs at 7.76 Å, half at 7.98 Å and none at 8.01 Å)", "energy_meV_per_magnetic_atom": 0.0}, {"order": "spins opposed in all of the U–U pairs at 7.76 Å, half at 7.98 Å and all at 8.01 Å", "energy_meV_per_magnetic_atom": 0.0}, {"order": "parallel spins", "energy_meV_per_magnetic_atom": 0}, {"order": "spins opposed in none of the U–U pairs at 7.76 Å, none at 7.98 Å and all at 8.01 Å", "energy_meV_per_magnetic_atom": 0.1}]}, "ground_state": {"method": "r²SCAN+U", "program": "dft", "energy_above_hull_meV_per_atom": 15}, "notes_on_the_results": {"notes": ["By their coarse meshes of k-points, the list's energies can be several meV off.", "Spins are opposed in all of the U–U pairs at 7.80 Å and in half at 7.98 Å. The spins form alternating (110) layers, 6.5 Å apart. With its spins parallel, the net moment is 2.00 μB per formula unit, which counts the spin outside the spheres too.", "This is the lowest state found from seven collinear starts. The list's distances and energies, per U, are from rougher runs with fewer k-points, on the structure relaxed from parallel spins. With the two compared states relaxed and with the full k-points, this state lies 9.0 meV per U below parallel spins. The list leaves out further states, from +0.1 up.", "An order of the f orbitals strains the crystal by up to 0.4% and shifts atoms by up to 0.02 Å, which is averaged out in the structure that is given.", "The electrons with a U may settle in several states, and this is the lowest that a search found in this cell. The orbitals with a U have less symmetry than the starting structure, and the atoms were free to follow."]}}